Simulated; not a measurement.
{"material": "amorphous C₅₁H₄₉ at 1.626 g/cm³", "nominal_atomic_percent": {"C": 51.0, "H": 49.0}, "how_its_cells_were_made": "Learned potentials (NEPs) cooled 6 melts of about 151 atoms (starting temperature 4000 K) at 8.8 to 35 K/ps, at the stated density. Of several coolings of each, the amorphous one of lowest energy was annealed by the learned potential PET-MAD. The amorphous ones were 6 from NEP89. VASP, in r²SCAN+rVV10 without spin, then relaxed each glass's atoms at 0 K. Springs hindered gas molecules from forming while it was hot. The density is an input. So fast a quench leaves far more dangling bonds than a real film has, and the composition may really crystallise or unmix.", "remarks": ["Some of these results are doubtful; see the notes after them."], "cell": "Number 4 of 6. One cell's values scatter about the glass's.", "atoms_in_the_cell": {"C": 77, "H": 74}, "structure": {"method": "A learned potential's quench, last relaxed in r²SCAN+rVV10 by our DFT code.", "cubic_cell_side_angstrom": 10.068, "positions_angstrom": {"C": [[2.29, 7.2, 0.77], [7.01, 3.83, 5.74], [0.12, 6.81, 7.02], [8.69, 2.16, 4.88], [9.68, 2.48, 5.95], [3.19, 7.64, 9.66], [1.6, 3.78, 0.77], [4.25, 4.27, 4.12], [8.55, 5.65, 5.42], [7.65, 7.57, 1.48], [2.41, 3.96, 1.88], [9.17, 8.37, 9.24], [9.64, 3.34, 9.09], [7.93, 9.85, 7.97], [0.18, 7.48, 9.53], [1.6, 4.59, 2.88], [1.58, 9.83, 7.54], [8.9, 8.72, 7.96], [1.89, 5.18, 4.09], [6.94, 9.93, 3.35], [9.07, 5.82, 6.81], [4.27, 0.62, 5.5], [5.15, 1.31, 8.04], [0.9, 3.14, 8.71], [3.44, 3.3, 9.42], [7.75, 9.02, 1.12], [5.09, 9.77, 6.21], [8.49, 9.34, 0.05], [6.18, 7.9, 7.99], [9.42, 1.55, 2.55], [8.03, 4.63, 2.29], [8.26, 9.89, 4.09], [4.1, 7.22, 2.38], [9.08, 8.67, 3.71], [0.65, 9.31, 6.45], [9.21, 4.99, 3.05], [3.05, 9.24, 3.94], [3.21, 5.14, 4.59], [4.26, 3.25, 0.5], [5.52, 0.12, 7.48], [2.31, 8.93, 2.69], [0.3, 4.14, 1.08], [1.16, 6.42, 6.01], [6.74, 3.97, 0.28], [2.21, 0.05, 1.72], [2.01, 3.36, 9.6], [7.1, 5.33, 5.29], [9.14, 1.06, 3.96], [6.61, 4.87, 9.19], [0.29, 4.66, 2.37], [6.46, 9.35, 8.23], [1.03, 2.51, 5.41], [4.84, 6.27, 1.53], [0.62, 6.54, 8.46], [5.5, 8.49, 5.72], [2.92, 7.72, 2.03], [4.0, 1.86, 6.05], [8.03, 4.11, 0.99], [4.47, 3.51, 3.02], [3.7, 3.5, 1.82], [3.49, 5.9, 5.7], [7.52, 2.81, 4.78], [5.47, 10.07, 1.42], [6.11, 7.54, 6.53], [2.5, 6.6, 6.34], [4.36, 2.21, 7.34], [8.35, 0.5, 9.28], [0.88, 7.64, 0.6], [9.27, 3.88, 0.3], [9.47, 5.51, 4.41], [3.6, 0.34, 4.25], [5.74, 3.17, 0.68], [9.67, 8.24, 6.8], [0.81, 5.74, 4.82], [3.91, 3.46, 7.99], [6.46, 6.21, 6.31], [6.94, 10.06, 1.83]], "H": [[5.3, 0.32, 0.4], [4.7, 4.21, 7.94], [1.24, 8.97, 5.6], [7.59, 3.76, 6.67], [8.62, 2.17, 2.17], [3.09, 3.89, 7.42], [1.69, 6.39, 8.5], [7.25, 7.01, 0.63], [1.05, 2.8, 4.37], [7.42, 5.59, 9.18], [5.5, 1.57, 9.03], [0.22, 5.57, 8.76], [5.4, 6.83, 0.78], [7.96, 0.42, 7.08], [2.76, 7.2, 7.2], [8.51, 7.76, 3.83], [8.62, 7.13, 1.68], [9.61, 1.74, 6.76], [7.05, 4.76, 2.71], [9.32, 0.99, 9.14], [7.36, 0.96, 1.56], [6.89, 2.58, 3.93], [9.0, 8.18, 5.94], [8.87, 3.07, 8.39], [0.06, 0.08, 6.08], [4.93, 0.68, 2.07], [8.29, 6.06, 7.52], [5.21, 7.67, 8.45], [6.73, 5.48, 4.28], [1.62, 3.25, 5.95], [0.43, 8.26, 1.35], [4.01, 8.25, 10.01], [6.93, 7.31, 8.5], [5.66, 5.4, 9.18], [1.3, 8.66, 2.99], [3.61, 6.77, 9.14], [2.32, 6.11, 0.82], [5.02, 4.17, 4.86], [5.25, 8.22, 4.71], [8.0, 9.8, 5.15], [1.77, 0.82, 7.41], [3.4, 2.55, 5.47], [0.25, 2.16, 2.55], [2.63, 8.23, 8.95], [6.0, 3.57, 6.05], [1.53, 1.55, 5.49], [0.05, 0.73, 4.33], [5.36, 2.91, 3.08], [2.57, 9.36, 7.48], [9.39, 8.75, 2.68], [9.45, 3.43, 6.39], [6.69, 4.27, 8.28], [1.18, 9.69, 8.54], [6.31, 0.65, 3.76], [5.03, 9.09, 1.56], [9.97, 8.59, 4.32], [4.19, 5.61, 0.98], [6.42, 9.0, 3.58], [7.63, 1.24, 9.63], [5.56, 5.68, 2.08], [1.47, 9.94, 0.94], [6.29, 9.5, 9.29], [6.5, 5.71, 7.25], [1.91, 0.95, 2.25], [4.62, 7.61, 3.25], [4.5, 5.91, 6.09], [1.09, 2.77, 7.72], [6.01, 2.49, 1.48], [3.15, 0.25, 1.22], [9.49, 4.86, 7.13], [9.58, 0.73, 1.85], [3.12, 8.42, 4.65], [3.46, 1.19, 3.59], [7.01, 7.39, 2.33]]}}, "density": {"method": "It's an input.", "g_per_cm3": 1.63}, "pressure": {"method": "The static pressure at that density, in r²SCAN+rVV10 by our DFT code.", "known_error": "It was within 1.5 GPa of VASP's in 19 films. It depends on the quench, and isn't a prediction of a deposited film's stress.", "gpa": 6.6}, "thermal_conductivity": {"method": "Calculated by the harmonic theory of Allen and Feldman, in r²SCAN+rVV10 without spin, by our plane-wave PAW DFT code. That relaxed the cell's atoms again at its volume, to 0.003 eV/Å, and found its force constants by perturbation theory, at 500 eV and the k-point (¼, ¼, ¼). They were interpolated to 4×4×4 wavevectors. The long-ranged forces of the Born charges are left out in this cell, where the filled and empty levels at that k-point, which may be a defect's, lie within 0.5 eV, and the levels there are smeared by 0.05 eV. A mode's diffusivity sums its couplings to the others by the heat flux, and we gave that sum's delta function a Gaussian's standard deviation of 2.4 meV, which is four spacings of the lower half of the modes. The modes have Bose–Einstein statistics, and the structure is frozen at every temperature. Anharmonicity, the long free paths of sound waves, any electrons' heat and a film's interfaces are left out.", "known_error": "It failed its check, and can read far too low. For 17 films of silicon nitride, silicon and carbon at room temperature, it gave a median 0.7 of the measured value, and 0.4 to 1.0 for eight in ten. It told them apart no better than one constant does. Hydrogenated silicon came out at a third of the measured value, and a bulk diamond-like carbon at under a tenth. Three carbon films read 0.8 to 1.5 at room temperature, and 0.4 to 0.9 at 100 K.", "at_300_k_w_per_m_k": 0.855, "along_x_y_and_z_at_300_k_w_per_m_k": [1.06, 0.604, 0.903], "by_temperature_w_per_m_k": {"100 K": 0.395, "150 K": 0.554, "200 K": 0.678, "250 K": 0.775, "300 K": 0.855, "400 K": 0.973, "500 K": 1.05, "600 K": 1.11}}, "notes_on_the_results": {"remarks": ["The cells together hold free molecules, which a real film might lose: 1 CH4."]}, "run_times": ["r²SCAN+rVV10 relaxation, perturbation theory and Allen–Feldman sums in our DFT code (151 atoms): 786 s on 16 vCPUs (AMD EPYC)."]}